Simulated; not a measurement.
{"formula": "Au7Ga5", "space_group": "P-1", "property": "orbital make-up of the electronic states", "method": {"name": "r²SCAN, with Löwdin's projections of the states", "program": "our DFT code", "known_error": "In our tests on 61 crystals, our DFT code and VASP agreed within 0.05 eV on a centre and 1 point on a share nine times in ten, but another choice of orbitals often changes a share by 10 to 60% of itself, and typically moves a centre by 0.1 eV, or by 0.3 for an early metal's d and 0.7 for a metal's p."}, "notes": ["Our DFT code projects the states on free atoms' orbitals, made orthogonal by Löwdin's method, and our own script averages over energy, so counts and shares are approximate.", "A shell's centre is the mean energy of the middle 80% of its filled states, over all its element's atoms, and its marks are the means around their 10% and 90% points. Its count includes its share of the bonds, so a formally empty shell has one too.", "Energies are from the Fermi level, and states are counted down to −12 eV, or −17 for Ga 4s and Ga 4p. A shell may have gaps between its marks, so its centre is a mean and needn't be a level. Weight in a distant band can pull a mark far out, and the centre too.", "Densities of states are of both spins, and are converged to about 5%, except beside narrow peaks and in dips. Those at the Fermi level are averaged over about 0.1 eV, so beside a steep edge they take in its tail.", "The rest of the states lies in shells that aren't named, such as most elements' outer s, or in no orbital, as between the atoms. Most metals' empty p shells aren't projected on, so their neighbours' counts and shares take in part of that weight.", "These states are calculated without spin–orbit coupling, which would split Au 5d.", "The remaining notes are on the crystal's structure and ground state.", "The crystal's structure is within 0.1 Å of space group C2/m."], "caution": "The crystal's structure or ground state is in some doubt; see the notes after the results.", "structure": {"cell": {"a": 3.587, "b": 6.908, "c": 8.93, "alpha": 82.14, "beta": 89.59, "gamma": 75.35}, "sites": [["Au", "1a", 0, 0, 0], ["Au", "2i", 0.1665, 0.6668, 0.5167], ["Au", "2i", 0.2544, 0.4872, 0.2244], ["Au", "2i", 0.4179, 0.165, 0.7343], ["Ga", "1f", 0.5, 0, 0.5], ["Ga", "2i", 0.0805, 0.8401, 0.7544], ["Ga", "2i", 0.3414, 0.3208, 0.9826]], "relaxed_in": "r²SCAN", "starting_structure": "a calculated one from the Alexandria database"}, "values": {"filled_shells": {"Au 5d": {"electrons_per_atom": 9.6, "centre_eV": -4.83, "lower_mark_eV": -6.4, "upper_mark_eV": -3.1}, "Ga 4s": {"electrons_per_atom": 1.3, "centre_eV": -6.38, "lower_mark_eV": -10.0, "upper_mark_eV": -1.1}, "Ga 4p": {"electrons_per_atom": 2.2, "centre_eV": -4.35, "lower_mark_eV": -8.6, "upper_mark_eV": -0.7}}, "states_at_the_fermi_level_per_eV_per_atom": 0.27, "mean_states_per_eV_per_atom_in_ranges_from_the_fermi_level": {"−1.5 to 0 eV": 0.33, "−0.3 to 0 eV": 0.26, "0 to 0.3 eV": 0.28, "0 to 1.5 eV": 0.28}, "shares_at_the_fermi_level_percent": {"Ga 4p": 40, "Au 5d": 17, "Ga 4s": 16, "the rest": 27}, "states_at_the_fermi_level_per_eV_per_atom_of_its_element": {"Au 5d": 0.08, "Ga 4s": 0.11, "Ga 4p": 0.26}}, "ground_state": {"method": "r²SCAN", "program": "our DFT code", "energy_above_hull_meV_per_atom": 84, "magnetic_order": "none"}, "notes_on_the_results": {"notes": ["Within 1.5 eV of the Fermi level the density of states, per eV and atom and averaged over about 0.1 eV, is highest (0.40) at −1.15 eV. Within 1.5 eV of the Fermi level it is lowest (0.26) at −0.10 eV.", "The remaining notes are on the crystal's structure and ground state.", "Started from a learned potential's guess instead, DFT relaxes the crystal into another form, with space group P2/m and 18.74 Å³ per atom, which is 37 meV per atom lower, and which the energy above the hull doesn't count."]}, "run_times": {"this_property": ["Our DFT code, r²SCAN single point with density of states (12 atoms, 240 k-points, 1,520-point k-mesh for the density of states): 1.9 min on 16 vCPUs (Intel Xeon)."]}}